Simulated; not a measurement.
{"title": "HF breaking the Si–O back bond of (*O)₄Si, with H₂O as the proton's relay, on bare α-quartz SiO₂(0001), closed by siloxane bridges", "sort": "cleavage of a back bond", "process": "chemical etching, by neutral molecules or atoms in a vacuum, with no ions, light or solvent", "equation": "(*O)₄Si + HF(g) + H₂O(g) → (*O)₃SiF + *OH + H₂O(g)", "notation": "A star marks an atom that is bound to the rest of the solid, a dot a dangling bond, and (g) one molecule or atom in the gas.", "surface": "bare α-quartz SiO₂(0001), closed by siloxane bridges.", "molecules": ["HF, hydrogen fluoride", "H₂O, water"], "series": [{"series": "A molecule breaks one of a surface atom's bonds (the etchant: HF; the surface: bare α-quartz SiO₂(0001), closed by siloxane bridges; the site: 1; the bond: to *O (a back bond); the atom's end groups: none; the atom's bonds to the solid: 4)", "what_changes": "the proton's relay", "here": "H₂O"}, {"series": "A molecule breaks one of a surface atom's bonds (the etchant: HF; the proton's relay: H₂O; the surface: bare α-quartz SiO₂(0001), closed by siloxane bridges; the site: 1; the atom's end groups at first: none; the kind of bond: one to the solid; the earlier steps' gas: HF)", "what_changes": "the number of earlier steps on that atom", "here": "0, (*O)₄Si, bond to *O (a back bond)"}], "method": {"slab": "The slab was cut from the bulk crystal, with five planes of Si. Its lowest layers are held at the bulk's places, and their cut bonds are capped with OH. Its top was annealed with the learned potential PET-MAD-S 1.6, and r²SCAN+rVV10 then chose among several forms. For this record DFT relaxed all but the 56 held atoms of the slab's 126 (Si₃₅H₁₄O₇₇), in a periodic cell of 12.88 by 12.88 Å at 120° (1.44 nm²) that is 25 Å high. The cell's sides and the held atoms' places were set beforehand, with our DFT code, another plane-wave PAW code.", "dft": "Plane-wave PAW DFT in VASP 6.6.1, with a cutoff of 500 eV, the Γ point alone, Gaussian smearing of 0.01 eV and a dipole correction. Each gas is one molecule in a box, at the same cutoff. The PAW datasets are VASP's F_GW_new, H_GW, O_GW_new and Si, whose projectors are applied in real space on slabs. Structures were converged on r²SCAN+rVV10's own forces, to 0.03 eV/Å unless a doubt says otherwise, by our optimiser, in which a learned potential only chooses the next point. Each energy is then a single point from a fresh start, with its total moment held at a whole number. Where a closed shell on a slab had orbitals that polarise easily, or a narrow gap, a start with opposed moments was tried too, and a triplet if that won, if the gap was narrow or, in r²SCAN+rVV10, if one atom had filled and empty levels close together. A molecule with a small gap was tried at other total moments. Other methods began from r²SCAN+rVV10's moments, and on a slab kept an open shell's total. The lowest state is given, and that search can miss a lower one. The values in HSE06-D3(BJ), rev-vdW-DF2 and RPBE are such single points on r²SCAN+rVV10's structures, and not those methods' own minima or saddles. RPBE has no dispersion term, so can put a state that dispersion binds, as it does a large adsorbed molecule, far too high. Short launches in RPBE start each run, seed its spins, and print the charges of r²SCAN+rVV10's orbitals, which they then hold still. Their energies and forces, of which VASP can warn, aren't used. HSE06's exact exchange is on VASP's coarser grid (PRECFOCK = Fast), which by an estimate puts about 1% of such cases off by 0.02 to 0.05 eV, or over 10% of a small value.", "search": "Paths were searched with the potential PET-MAD (PET-MAD-S 1.6, learned from r²SCAN without spin), with D3(BJ) added. From 4 choices of reacting atoms it relaxed 128 poses with the bonds half made, tried to climb from 18 of them to saddles, and drove the bonds from 16 other starts, and found 19 paths, repeats included. 3 of the lowest paths were then tried in DFT. The record gives one that runs downhill from the gas if there is one, and otherwise the lowest, preferring those without side reactions. A lower path, or another reaction altogether, may exist. Any barrier between the gas and the path's start wasn't searched for in DFT. Beside those counts, a second search from 31 new starts, with another learned potential, offered DFT two further paths. The path that is given came from it. The lowest product was also sought by a second search, from new starts. Adsorbed forms were then sought again, by 236 relaxations on PET-MAD, this time also keeping those in which a proton passes to a base. DFT relaxed none of the new forms.", "clusters": "A value “on a cluster” is the slab's in HSE06-D3(BJ), plus the named method's less HSE06-D3(BJ)'s on H9FO5Si2, which is cut from each structure around the reacting atoms, with H on its 6 cut bonds. A gas is its own cluster. Those runs are PySCF's, all-electron and scalar-relativistic (X2C), with density fitting and no counterpoise correction. The functionals are in x2c-TZVPPall with added diffuse functions, and the VV10 and rVV10 terms are evaluated on densities that were converged without them. CCSD(T) is on restricted Hartree–Fock orbitals in x2c-TZVPPall, with a frozen core, and without the empty natural orbitals that MP2 and HSE06 hardly fill. MP2 adds those orbitals and the step to x2c-QZVPPall with diffuse functions, without extrapolating. Whatever the cluster leaves out, such as most of a molecule's binding by dispersion, stays the hybrid's. In six steps of deposition, ωB97M-V's values on a cluster lay a mean 0.07 eV (6%) from its values on the whole slab in our DFT code, mostly binding more, and 0.19 eV (25%) for one adsorption.", "zero_point_terms": "They are harmonic, from the vibrations of 11 atoms at and around the reacting bonds, with all the others held. DFT's are from central differences of 0.03 Å, which soften the turning of an X–H, so that a free H₂'s or HF's reads up to about 200i cm⁻¹. "}, "known_errors": ["Where 17 saddles from the same search were set against experiments, mostly for small molecules on silicon and metals, r²SCAN+rVV10's energy from the gas was off by 0.38 eV on average (70% of their mean size), and too low in 16. Against seven measured activation energies of eliminations from silanes, halodisilanes and germanes in the gas, r²SCAN+rVV10 with zero-point terms was off by 0.18 eV on average (8%), and missed our mark on the changes between like reactions (0.28 eV off, or about 100% of their mean size). On those molecules ωB97M-V (7%) and CCSD(T) (5%) met our marks. The highest step of one atom's removal didn't predict the measured activation energies of eight whole etches of Si and SiO₂, and missed our mark. Three of those, all by halogens or their atoms, had a stage for which no path to a stable product was found, and the other five were off by 0.8 eV on average (about 80%). These checks, and any counts of repeated searches, are from calculations in our DFT code, another code. The quickest 26 of 28 steps that were searched afresh in both codes had the same sort of outcome, though in one a search found only a part of the path. Their r²SCAN+rVV10 barriers and other energies differed by a mean 0.018 eV (under 2%), and by at most 0.05 eV but for two reaction energies (0.13 and 0.28 eV), whose searches probably found different products. The other 2 weren't compared.", "In a random 44 steps with a whole barrier, a harder search from another seed moved that by a mean 0.04 eV (3%), and lowered no highest saddle by over 0.05 eV, but in two it found only a barrier 0.3 or 0.5 eV (5 or 48%) higher. Of eight with a partial or stray path, it lowered one by 1.05 eV (75% of those barriers' mean). Of 11 with no barrier, it gave a saddle in one. ", "Energies are electronic ones, extrapolated to no smearing, with no zero-point, thermal or entropy terms and no spin–orbit coupling. They hold for this slab and coverage, and the slab's size wasn't varied for this case.", "A lower adsorbed form may still lie nearby. "], "reacting_bonds": {"mechanism_searched": "The reacting Si atom gains F, and the O atom from which it parts gains H. The proton goes by way of H₂O, which takes it and gives up one of its own.", "site_and_mechanism": "by a relay", "bonds_to_form": ["Si64–F127", "O129–H128", "O83–H130"], "bonds_to_break": ["F127–H128", "O129–H130", "Si64–O83"]}, "outcome": "No saddle was found, and the barrier is unknown. The atoms were dragged into the product's bonding, and fell out of it when they were let go. The path ends -0.11 eV from the products apart, with a force of 0.9 eV/Å, so it may rise well above them.", "values": [{"quantity": "barrier", "definition": "No saddle was found, in r²SCAN+rVV10. The other methods didn't test that.", "eV": null}, {"quantity": "adsorption energy", "definition": "The energy of the adsorbed complex less that of the reactants apart. It's negative where the gas binds, before it reacts. Only places near the reacting sites were searched.", "eV": {"r²SCAN+rVV10": -0.85, "CCSD(T) on a cluster": -0.7, "HSE06-D3(BJ)": -0.76, "rev-vdW-DF2": -0.75, "RPBE": -0.25, "ωB97M-V on a cluster": -0.76}, "agreement": "The slab's 3 methods with dispersion agree on the sign, and span 0.10 eV, or 12% of r²SCAN+rVV10's value. RPBE, without dispersion, has the same sign as r²SCAN+rVV10.", "zero_point_term_to_add_eV": {"r²SCAN+rVV10": 0.17}}, {"quantity": "reaction energy", "definition": "The energy of the products apart less that of the reactants apart. It's negative where the step releases energy. The surface after was relaxed from this path's end, and may not be in its lowest form.", "eV": null, "withheld_because": ["The surface after the step isn't the equation's product, since Si64–O83 formed again as it relaxed."]}, {"quantity": "reaction energy to the lowest product found", "definition": "The same equation's energy, to the lowest product of a separate search over sites and conformers, which a learned potential proposed and DFT relaxed. No path to that product was calculated. This case's series take this value. Its route or site: by a relay. In it O62 is bonded to H130 and Si48; Si64 is bonded to F127, O83, O71 and O120; F127 is bonded to Si64; H130 is bonded to O62.", "eV": {"r²SCAN+rVV10": -1.14, "HSE06-D3(BJ)": -1.0, "rev-vdW-DF2": -1.07, "RPBE": -0.88}, "agreement": "The slab's 3 methods with dispersion agree on the sign, and span 0.14 eV, or 12% of r²SCAN+rVV10's value. RPBE, without dispersion, has the same sign as r²SCAN+rVV10."}], "states": {"about": "All of these are r²SCAN+rVV10's, unless a key names another method. An atom's number is its place in the cell, and a bonded neighbour is any atom within about 1.3 times the sum of the covalent radii, which at a saddle can be a mere contact. Energies count from the surface before the step, with any arriving gas far away. Stiff vibrations are the harmonic ones above 1300 cm⁻¹, of the atoms around the reacting bonds alone. A slab's gap and edges are those of the whole thin slab at its k-points, surface states and underside included, so they aren't the material's own. Where a molecule has no bound empty level, its LUMO is a state of its box. The dipole is the whole cell's, and is positive where its positive end is on top. Bader's charges are from VASP's smooth valence density, in basins that critic2 found, and in tests lay up to 0.23 e from those of our DFT code (about 6% of Si's, and 10% of H's). ", "in_order": [{"state": "the surface before the step", "is": "a minimum", "lengths_Å": {"Si64–O83": 1.61}, "bonded_neighbours_Å": {"Si64": "O71 1.60, O120 1.61, O83 1.61, O62 1.62", "O83": "Si64 1.61, Si90 1.61"}, "bader_charges_e": {"Si64": 3.24, "O83": -1.61}, "gap_eV": {"r²SCAN+rVV10": 6.52, "HSE06-D3(BJ)": 7.71}, "band_edges_from_the_vacuum_eV": {"r²SCAN+rVV10": {"highest_filled": -8.78, "lowest_empty": -2.26}, "HSE06-D3(BJ)": {"highest_filled": -9.71, "lowest_empty": -2.0}}, "dipole_e_Å": -0.36, "angles_deg": {"Si64–O83–Si90": 118}}, {"state": "the first arriving gas", "is": "a molecule of HF", "lengths_Å": {"F127–H128": 0.92}, "stiff_vibrations_per_cm": [4055], "bonded_neighbours_Å": {"F127": "H128 0.92", "H128": "F127 0.92"}, "bader_charges_e": {"F127": -0.77, "H128": 0.77}, "homo_lumo_gap_eV": {"r²SCAN+rVV10": 9.72, "HSE06-D3(BJ)": 10.73}}, {"state": "the second arriving gas", "is": "a molecule of H₂O", "lengths_Å": {"O129–H130": 0.96}, "stiff_vibrations_per_cm": [1629, 3778, 3882], "bonded_neighbours_Å": {"O129": "H130 0.96, H131 0.96", "H130": "O129 0.96"}, "bader_charges_e": {"O129": -1.25, "H130": 0.62}, "homo_lumo_gap_eV": {"r²SCAN+rVV10": 7.19, "HSE06-D3(BJ)": 7.95}}, {"state": "the adsorbed complex", "is": "a minimum off the path, the lowest that was found with the gas whole, which may lie at another site", "energy_eV": -0.85, "lengths_Å": {"O129–H128": 1.58, "F127–H128": 0.96, "O129–H130": 0.96, "H131–O78": 1.95, "F127–Si64": 2.95}, "stiff_vibrations_per_cm": [1640, 3228, 3667, 3812], "bonded_neighbours_Å": {"Si64": "O71 1.60, O83 1.60, O120 1.61, O62 1.63", "O78": "Si66 1.62, Si85 1.63", "F127": "H128 0.96", "H128": "F127 0.96", "O129": "H130 0.96, H131 0.97", "H130": "O129 0.96", "H131": "O129 0.97"}, "bader_charges_e": {"Si64": 3.24, "O78": -1.62, "F127": -0.82, "H128": 0.77, "O129": -1.28, "H130": 0.65, "H131": 0.67, "sum over the atoms from the gas": -0.01}, "gap_eV": {"r²SCAN+rVV10": 6.14, "HSE06-D3(BJ)": 7.44}, "dipole_e_Å": -0.68}, {"state": "the path's start", "is": "a minimum", "energy_eV": -0.81, "lengths_Å": {"Si64–F127": 2.97, "O129–H128": 1.6, "O83–H130": 3.24, "F127–H128": 0.96, "O129–H130": 0.96, "Si64–O83": 1.61}}, {"state": "the path's end", "is": "no minimum, but the point to which the atoms were dragged", "energy_eV": 0.69, "lengths_Å": {"Si64–F127": 1.61, "O129–H128": 0.96, "O83–H130": 0.98, "F127–H128": 2.25, "O129–H130": 1.93, "Si64–O83": 2.35}}, {"state": "the surface after the step", "is": "a minimum", "lengths_Å": {"Si64–F127": 1.66, "O83–H130": 0.97, "Si64–O83": 1.8}, "stiff_vibrations_per_cm": [3639], "bonded_neighbours_Å": {"Si64": "O71 1.63, O120 1.63, O62 1.74, O83 1.80, F127 1.66", "O83": "H130 0.97, Si90 1.69, Si64 1.80", "F127": "Si64 1.66", "H130": "O83 0.97"}, "bader_charges_e": {"Si64": 3.27, "O83": -1.53, "F127": -0.85, "H130": 0.72}, "gap_eV": {"r²SCAN+rVV10": 6.1, "HSE06-D3(BJ)": 7.28}, "band_edges_from_the_vacuum_eV": {"r²SCAN+rVV10": {"highest_filled": -8.35, "lowest_empty": -2.24}, "HSE06-D3(BJ)": {"highest_filled": -9.26, "lowest_empty": -1.98}}, "dipole_e_Å": -0.32}, {"state": "the leaving gas", "is": "a molecule of H₂O", "lengths_Å": {"O129–H128": 0.96}, "stiff_vibrations_per_cm": [1629, 3778, 3882], "bonded_neighbours_Å": {"H128": "O129 0.96", "O129": "H128 0.96, H131 0.96"}, "bader_charges_e": {"H128": 0.62, "O129": -1.23}, "homo_lumo_gap_eV": {"r²SCAN+rVV10": 7.2, "HSE06-D3(BJ)": 7.96}}]}, "structures": {"about": "Positions in Å of the reacting groups and the atoms that hold them, with the vacuum along +z. The minima and saddles are r²SCAN+rVV10's. The slab is periodic in its plane, so two bonded atoms may be printed a cell apart.", "the path's start": "O62 -1.51 3.43 11.70; Si64 -1.38 3.50 13.33; O71 -0.33 4.66 13.68; O83 -2.85 3.81 13.91; Si90 -4.10 3.03 13.27; O120 -0.86 2.07 13.84; F127 -1.26 3.74 16.29; H128 -1.87 4.47 16.38; O129 -2.88 5.71 16.34; H130 -3.78 5.44 16.55; H131 -2.90 5.98 15.41", "the surface after the step": "O62 -1.74 3.37 11.97; Si64 -1.39 3.52 13.67; O71 -0.24 4.65 13.45; O83 -3.13 3.98 13.80; Si90 -4.32 3.02 13.09; O120 -0.93 1.97 13.83; F127 -1.47 3.78 15.31; H130 -3.29 4.27 14.72"}, "notes_on_the_results": {"doubts": ["Its highest filled level lies at its back."]}, "run_times": ["search for the lowest product with the learned potential PET-MAD and D3(BJ), 2 runs (128 to 131 atoms): 318 to 731 s each on 16 vCPUs (AMD EPYC).", "search for the step's paths with the learned potential PET-MAD and D3(BJ) (131 atoms): 4,786 s on 16 vCPUs (AMD EPYC).", "starts for a second search with the learned potential PET-MAD and D3(BJ) (131 atoms): 446 s on 8 vCPUs (AMD EPYC).", "searches for saddles and their ends with a learned potential, and not DFT (131 atoms): 87 s on one shared H100.", "single points on a second search's paths with the learned potential PET-MAD and D3(BJ) (131 atoms): 227 s on 4 vCPUs (Intel Xeon).", "first guesses at the step's saddles with the learned potential PET-MAD and D3(BJ) (128 atoms): 395 s on 16 vCPUs (AMD EPYC).", "relaxations with a learned potential, and not DFT (128 atoms): 36 s on one shared H100.", "checks of the proposed structures with the learned potential PET-MAD and D3(BJ) (128 atoms): 19 s on 8 vCPUs (Intel Xeon).", "search for adsorbed complexes with the learned potential PET-MAD and D3(BJ), 2 runs (131 atoms): 688 to 806 s each on 16 vCPUs (AMD EPYC, Intel Xeon).", "single points of a molecule or a capped cluster in HSE06-D3(BJ), ωB97M-V, r²SCAN+rVV10, in a triple-zeta basis, in PySCF, 6 runs (2 to 17 atoms): 10 to 97 s each on 8 vCPUs (AMD EPYC, Intel Xeon).", "CCSD(T) of a molecule or a capped cluster in a triple-zeta basis, with MP2 in a quadruple-zeta one, in PySCF, 4 runs (2 to 12 atoms): 6 to 92 s each on 8 vCPUs (AMD EPYC, Intel Xeon).", "CCSD(T) of a molecule or a capped cluster in a triple-zeta basis, with MP2 in a quadruple-zeta one, in PySCF, 2 runs (14 to 17 atoms): 182 to 455 s each on 16 vCPUs (AMD EPYC)."]}